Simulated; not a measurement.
{"formula": "RbHg2VBr8", "space_group": "P-1", "property": "magnetic ground state among collinear orders", "method": {"name": "r²SCAN+rVV10", "program": "dft", "known_error": "On insulators without a U in our tests, it told rightly whether a magnet has a net moment or is an antiferromagnet in 124 of 135, missed measured ordered moments by 0.4 μB on average, and gave an order to 9 of 22 that really have none. Its competing phases and elements may have used any of our builds. Put on one zero, their energies agreed within 0.13 meV per atom in nine of ten, but about one magnetic run in fifty ended in another state."}, "notes": ["The moments are spins alone, and a site's is that within a sphere whose radius is about 0.4 of its atom's shortest bond.", "The values with spin–orbit coupling rest on a further run, with no atom moved and the spins started along c. All the others leave it out.", "Without a U, the gap in r²SCAN+rVV10 of a compound with moments on an open d shell can be several times too narrow."], "caution": "Some of these results are doubtful; see the notes after them.", "structure": {"cell": {"a": 6.614, "b": 6.977, "c": 8.798, "alpha": 71.45, "beta": 81.66, "gamma": 83.19}, "sites": [["Rb", "1a", 0, 0, 0], ["Hg", "2i", 0.4972, 0.5393, 0.2227], ["V", "1g", 0, 0.5, 0.5], ["Br", "2i", 0.0714, 0.5223, 0.773], ["Br", "2i", 0.1719, 0.8171, 0.3613], ["Br", "2i", 0.3403, 0.2806, 0.4809], ["Br", "2i", 0.505, 0.7857, 0.9361]], "relaxed_in": "r²SCAN+rVV10", "starting_structure": "a calculated one from the Alexandria database"}, "values": {"magnetic_order": "antiferromagnetic", "kind_of_order_is_decided_in_this_method": true, "net_moment_μB_per_formula_unit": 0.0, "site_moments_μB": {"V": [1.79, -1.79]}, "with_spin_orbit": {"sizes_of_spin_moments_μB": {"V": 1.79}}, "without_it_on_the_same_k_points": {"sizes_of_spin_moments_μB": {"V": 1.79}}, "list_of_orders": [{"order": "the ground state's order (spins opposed in all of the V–V pairs at 6.61 Å, none at 6.98 Å and all at 8.80 Å)", "energy_meV_per_magnetic_atom": -4.7}, {"order": "spins opposed in all of the V–V pairs at 6.61 Å, none at 6.98 Å and none at 8.80 Å", "energy_meV_per_magnetic_atom": -4.6}, {"order": "spins opposed in all of the V–V pairs at 6.61 Å, all at 6.98 Å and none at 8.80 Å", "energy_meV_per_magnetic_atom": -4.2}, {"order": "spins opposed in all of the V–V pairs at 6.61 Å, all at 6.98 Å and all at 8.80 Å", "energy_meV_per_magnetic_atom": -4.2}, {"order": "parallel spins", "energy_meV_per_magnetic_atom": 0}]}, "ground_state": {"method": "r²SCAN+rVV10", "program": "dft", "energy_above_hull_meV_per_atom": 42}, "notes_on_the_results": {"notes": ["By their coarse meshes of k-points, the list's energies can be several meV off.", "The crystal's relaxation moved far from the starting structure.", "Spins are opposed in all of the V–V pairs at 6.61 Å and in none at 6.98 Å. The spins form alternating (101) layers, 5.4 Å apart. With its spins parallel, the net moment is 2.00 μB per formula unit, which counts the spin outside the spheres too.", "This is the lowest state found from 13 collinear starts. The list's distances and energies, per V, are from rougher runs with fewer k-points, on the structure relaxed from parallel spins. With the full k-points, and relaxed only where that promised a gain, this state lies 4.6 meV per V below parallel spins. Relaxing this order promised next to no gain, so its structure is the one to which the parallel start relaxed. The list leaves out further states, from −0.1 up."]}}